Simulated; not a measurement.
{"formula": "ZnIn2Te4", "space_group": "I-4", "property": "dielectric response", "method": {"name": "r²SCAN perturbation theory for the field, and r²SCAN+rVV10 finite displacements for the vibrations, at 0 K", "program": "dft", "known_error": "In our tests against measurements, in r²SCAN, electronic permittivities of main-group and closed-shell compounds were typically 4% too high (65 crystals), and static ones under 20 were 4% off (85, mostly measured at room temperature)."}, "notes": ["In our tests on crystals that have gaps under 1.5 eV and no Pb or Bi, the electronic permittivity was up to 40% off.", "The indices and the reflectance, at normal incidence, hold well below the gap and above the vibrations, and the polarisability is by Clausius and Mossotti's relation. A single permittivity is a mean over directions, and the single index and the reflectance follow from the mean electronic permittivity. The principal indices are listed lowest first, and the birefringence is their spread.", "Tensors have x along a and y in the plane of a and b, and a Born tensor is that of the atom at its site's listed position, with a row for each direction of the field. An element's sites are numbered in the structure's order.", "The listed frequencies are harmonic, at Γ and transverse, with each degenerate set given once. Stability away from Γ wasn't calculated.", "The static permittivity is for a cell that keeps its shape, so it leaves out any part from a piezoelectric strain.", "The values leave out spin–orbit coupling.", "The remaining notes are on the crystal's structure and ground state.", "The gap in r²SCAN+rVV10 is typically 20 to 30% too narrow, by our tests.", "With spin–orbit coupling a gap in r²SCAN+rVV10 is usually too narrow, so it needn't be nearer the real one than the gap without."], "caution": "Some of these results are doubtful; see the notes after them.", "structure": {"cell": {"a": 6.157, "c": 12.335}, "sites": [["Zn", "2a", 0, 0, 0], ["In", "2b", 0, 0, 0.5], ["In", "2c", 0, 0.5, 0.25], ["Te", "8g", 0.2134, 0.2648, 0.8676]], "relaxed_in": "r²SCAN+rVV10", "starting_structure": "a calculated one from the Materials Project"}, "values": {"static_permittivity": 11.6, "electronic_permittivity": 8.73, "ionic_permittivity": 2.92, "refractive_index": 2.95, "principal_refractive_indices": [2.934, 2.964, 2.964], "birefringence": 0.03, "reflectance_below_the_gap": 0.244, "electronic_polarisability_Å3_per_formula_unit": 40.2, "static_permittivity_tensor": [[11.5, 0, 0], [0, 11.5, 0], [0, 0, 11.9]], "electronic_permittivity_tensor": [[8.78, 0, 0], [0, 8.78, 0], [0, 0, 8.61]], "born_charges_e": [{"site": "Zn", "mean": 2.07, "tensor": [[2.12, 0.42, 0], [-0.42, 2.12, 0], [0, 0, 1.99]]}, {"site": "In1", "mean": 2.74, "tensor": [[2.79, -0.61, 0], [0.61, 2.79, 0], [0, 0, 2.63]]}, {"site": "In2", "mean": 2.74, "tensor": [[2.58, 0.21, 0], [-0.21, 2.58, 0], [0, 0, 3.06]]}, {"site": "Te", "mean": -1.89, "tensor": [[-1.78, -0.47, 0.44], [-0.46, -1.96, -0.45], [0.36, -0.36, -1.92]]}], "infrared_active_frequencies_cm-1": [51, 63, 67, 80, 156, 159, 163, 171, 174, 182], "permittivity_that_each_adds": [0.09, 0.07, 0.04, 0.28, 0.42, 0.45, 1.03, 0.21, 0.08, 0.25], "other_optical_frequencies_cm-1": [101, 127, 136], "highest_polar_longitudinal_frequency_cm-1": 194}, "measured": ["Measured: highest zone-centre phonon 171 cm⁻¹ (far-infrared reflectivity)."], "ground_state": {"method": "r²SCAN+rVV10", "program": "dft", "energy_above_hull_meV_per_atom": 0, "magnetic_order": "none"}, "notes_on_the_results": {"notes": ["The least direct gap is only 1.37 eV in r²SCAN, whose gaps are usually too narrow, so the electronic permittivity and the figures that follow from it may be too large. In our tests r²SCAN's ε∞ was 7% above measurement in GaAs, but 29% in Cu₂O, whose band edge has d states.", "Of the 2.92 that the ions add to the mean permittivity, 1.03 comes from the vibration at 163 cm⁻¹ (kinetic energy 47% In and 44% Te), 0.45 from that at 159 cm⁻¹ (59% Zn and 32% Te) and 0.42 from that at 156 cm⁻¹ (57% Te and 43% In). The lowest vibration that adds 0.1 or more is at 80 cm⁻¹ (59% Te and 41% In), and adds 0.28. The polar vibrations' mean frequency, weighted by what each adds and taken over inverse squares, is 132 cm⁻¹. That leaves out those under 63 cm⁻¹, which together add only 0.09.", "The lowest optical vibration's kinetic energy is 57% Te and 36% In, and the highest one's 69% Zn and 24% Te."]}, "run_times": {"this_property": ["r²SCAN+rVV10 finite-difference Γ-point phonons with their ground state (7 atoms, 5×5×5 k-mesh): 66 s on 16 vCPUs (AMD EPYC).", "r²SCAN DFPT permittivity and Born charges with their ground state (7 atoms, 5×5×5 k-mesh, 9×9×9 k-mesh for the density and further k-points of its own for the field's response): 2.9 min on 4 vCPUs (Intel Xeon 6975P-C).", "Together these used 29 vCPU-minutes."]}}